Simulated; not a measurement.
{"formula": "CsHI", "space_group": "Immm", "property": "Bader charges", "method": {"name": "r²SCAN+rVV10, with Bader's analysis of the density", "program": "our DFT code", "known_error": "In our tests on over 100 crystals, our DFT code's and VASP's mean charges of an element differed by 0.01 e in the median, and by about 0.3 e at most, in perchlorates, where our DFT code's match a calculation with all the electrons."}, "notes": ["A Bader charge is not an oxidation state: in a salt it's usually smaller, and in an alloy it also counts how the atoms share the space.", "Our own script averages the atoms' charges, and gives any maximum of the density on a bond between two like atoms of a non-metal or metalloid to those atoms.", "The values leave out spin–orbit coupling.", "The remaining notes are on the crystal's structure and ground state.", "The gap in r²SCAN+rVV10 is typically 20 to 30% too narrow, by our tests.", "With spin–orbit coupling a gap in r²SCAN+rVV10 is usually too narrow, so it needn't be nearer the real one than the gap without."], "caution": "The crystal's structure or ground state is in some doubt; see the notes after the results.", "values": {"mean_charges_e": {"Cs": 0.83, "H": -0.02, "I": -0.81}, "mean_basin_volumes_Å3": {"Cs": 41.7, "H": 9.9, "I": 62.9}}, "structure": {"cell": {"a": 5.229, "b": 5.495, "c": 17.496}, "sites": [["Cs", "4i", 0, 0, 0.3591], ["H", "4g", 0, 0.4317, 0], ["I", "4i", 0, 0, 0.143]], "relaxed_in": "r²SCAN+rVV10", "starting_structure": "a calculated one from the Alexandria database"}, "ground_state": {"method": "r²SCAN+rVV10", "program": "our DFT code", "energy_above_hull_meV_per_atom": 76, "magnetic_order": "none"}, "notes_on_the_results": {"notes": ["The basins leave out 9% of the cell, where the density is under 0.001 electrons per bohr³.", "The remaining notes are on the crystal's structure and ground state.", "The crystal's strongest bonds, judged by their lengths, formed layers before its relaxation, and now form a three-dimensional network."]}, "run_times": {"this_property": ["Our DFT code, r²SCAN+rVV10 single point with Bader charges (6 atoms, 147 k-points): 21 s on 4 vCPUs (Intel Xeon)."]}}